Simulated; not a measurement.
{"formula": "Fr2CuBrCl6", "space_group": "I4/mmm", "property": "spin–orbit splittings at the band edges", "method": {"name": "r²SCAN with spin–orbit coupling", "program": "dft", "known_error": "In our tests on 11 semiconductors with no atom heavier than tellurium, r²SCAN's split-off energies were typically 5% under the measured ones (in Carrier and Wei, arXiv:cond-mat/0403409), while its gaps are usually too narrow, and its spin splittings have had only one test against measurement (Sakano et al., arXiv:1205.3005)."}, "notes": ["The bands, and so the gap, were made self-consistent with spin–orbit coupling, with no atom moved.", "The crystal has an inversion, which with time reversal keeps every level twofold, so no band's spins are split.", "Coordinates of k are in the reciprocal axes of the conventional cell.", "The remaining notes are on the crystal's structure and ground state.", "Nearly all the compounds of Fr from which the hull is built are copies of like elements' compounds, so a missing competing phase is likelier than usual.", "r²SCAN+rVV10 puts Cu's and Ag's filled d levels too high, so such a compound's gap is typically 1 to 2 eV too narrow, and can close."], "values": {"r²SCAN_gap_without_the_coupling_eV": 0.78, "r²SCAN_gap_with_the_coupling_eV": 0.7, "valence_top_at": "zone-boundary point k = (0.5, 0.5, 0.5)", "conduction_bottom_at": "zone-boundary point k = (0.5, 0.5, 0)", "valence_spin_splitting_meV": 0, "valence_spin_splitting_coefficient_α_eV_Å": 0, "conduction_spin_splitting_meV": 0, "conduction_spin_splitting_coefficient_α_eV_Å": 0}, "structure": {"cell": {"a": 7.545, "c": 10.549}, "sites": [["Fr", "4d", 0, 0.5, 0.25], ["Cu", "2a", 0, 0, 0], ["Br", "2b", 0, 0, 0.5], ["Cl", "4e", 0, 0, 0.2736], ["Cl", "8h", 0.205, 0.205, 0]], "relaxed_in": "r²SCAN+rVV10", "starting_structure": "a guess, made by putting other elements into another crystal's structure, with its cell estimated from like compounds, by learned potentials and a fit to DFT's volumes"}, "ground_state": {"method": "r²SCAN+rVV10", "program": "dft", "energy_above_hull_meV_per_atom": 0, "magnetic_order": "none"}, "notes_on_the_results": {"notes": ["Without the coupling, neither edge is a threefold level that lies clear of the other bands, so no split-off energy is given."]}, "run_times": {"this_property": ["r²SCAN single point, 2 runs (10 atoms): 9 s (3×3×3 k-mesh) and 27 s (5×5×5 k-mesh) on 4 vCPUs (Intel Xeon).", "r²SCAN single point with band energies, 3 runs (10 atoms, 75 k-points): from 24 s (bands at 10 k-points) to 45 s (bands at 61 k-points) on 4 vCPUs (Intel Xeon), summing to 1.7 min.", "r²SCAN+SOC single point with band energies (10 atoms, 75 k-points, with a search for the band edges over many further k-points): 3.5 min on 16 vCPUs (Intel Xeon).", "Together these used 66 vCPU-minutes."]}}